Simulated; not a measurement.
{"formula": "RbF", "space_group": "Fm-3m", "property": "the elastic constants, and the bulk, shear and Young's moduli, in a hybrid", "method": {"name": "small strains in a hybrid, starting from the crystal as relaxed in r²SCANh", "program": "dft", "run_in": "r²SCANh", "as_run": ["The DFT code strained the relaxed crystal in r²SCANh. Its stresses are corrected for a coarse k-mesh by runs of r²SCAN."], "in_general": "The crystal is strained slightly along each independent direction, in the hybrid that relaxed it and its own magnetic order. Each cell's atoms are relaxed on a coarse k-mesh, and r²SCAN's change of stress on a fine one corrects for that, except in a magnetic or correlated insulator, or where a strain nearly closes r²SCAN's gap. The moduli are Hill's means at 0 K. The DFT code relaxes the crystal and each strained cell's atoms, and gives the stresses. Our own scripts combine them and fit the constants."}, "notes": ["The DFT code strained the relaxed crystal in r²SCANh. Its stresses are corrected for a coarse k-mesh by runs of r²SCAN."], "structure": {"cell": {"a": 5.624}, "sites": [["Rb", "4a", 0, 0, 0], ["F", "4b", 0.5, 0.5, 0.5]], "relaxed_in": "r²SCANh", "starting_structure": "a measured one from the Crystallography Open Database"}, "values": {"bulk_modulus_in_GPa": 31, "shear_modulus_in_GPa": 14, "Young's_modulus_in_GPa": 37}, "notes_on_the_results": {"notes": ["Elastic constants in GPa (atoms relaxed under strains of about 1%): C₁₁ = 66.0, C₁₂ = 13.4, C₄₄ = 9.3.", "A polycrystal, by Hill's mean: bulk modulus 30.9 GPa, shear modulus 14.3 GPa, Young's modulus 37.3 GPa, Poisson's ratio 0.30.", "Held at the hybrid's lattice and not its own, and with its atoms relaxed, r²SCAN gives a bulk modulus of 31.3 GPa and a shear modulus of 14.3 GPa."]}, "run_times": {"this_calculation": ["r²SCAN relaxation in a fixed cell for the elastic constants, 3 runs (2 atoms, 432 k-points, 1 step): 3 to 5 s each on 4 vCPUs (AMD EPYC), summing to 12 s.", "r²SCANh relaxation in a fixed cell for the elastic constants, 2 runs (2 atoms, 4×4×4 k-mesh, 1 step): 7 to 8 s each on 16 vCPUs (AMD EPYC).", "r²SCAN single point for the elastic constants, 4 runs (2 atoms): from 1 s (4×4×4 k-mesh) to 2 s (432 k-points) on 4 vCPUs (AMD EPYC), summing to 6 s.", "Together these used 5.2 vCPU-minutes."]}}